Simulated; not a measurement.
{"formula": "Sr3La4O9", "space_group": "Cc", "property": "electric field gradients and quadrupole couplings", "method": {"name": "r²SCAN", "program": "dft", "known_error": "In our tests on 74 crystals, 83 quadrupole couplings of various elements lay typically 10% from the measured ones, and within 25% four times in five, though small ones can be far off."}, "notes": ["The gradients are for atoms at rest. Vzz is the tensor's principal value of largest size. A coupling is the size of eQVzz/h, for the isotope's tabulated quadrupole moment Q (Stone, IAEA, INDC(NDS)-0833, 2021). A site's number counts its element's sites in the structure's order.", "The remaining notes are on the crystal's structure and ground state.", "The gap in r²SCAN is typically 20 to 30% too narrow, by our tests."], "caution": "Some of these results are doubtful; see the notes after them.", "structure": {"cell": {"a": 11.781, "b": 7.293, "c": 13.427, "beta": 115.21}, "sites": [["Sr", "4a", 0, 0.0652, 0], ["Sr", "4a", 0.0964, 0.1603, 0.276], ["Sr", "4a", 0.1809, 0.4188, 0.9453], ["La", "4a", 0.0961, 0.3593, 0.6592], ["La", "4a", 0.3056, 0.1249, 0.5674], ["La", "4a", 0.3541, 0.3124, 0.225], ["La", "4a", 0.376, 0.1292, 0.863], ["O", "4a", 0.0643, 0.1377, 0.847], ["O", "4a", 0.0927, 0.2656, 0.4725], ["O", "4a", 0.1281, 0.3467, 0.1071], ["O", "4a", 0.1983, 0.0576, 0.682], ["O", "4a", 0.2924, 0.4299, 0.8196], ["O", "4a", 0.3316, 0.1756, 0.3971], ["O", "4a", 0.3696, 0.1863, 0.0443], ["O", "4a", 0.3823, 0.4195, 0.622], ["O", "4a", 0.481, 0.0244, 0.7516]], "relaxed_in": "r²SCAN", "starting_structure": "a calculated one from the Materials Project"}, "values": {"sites": {"Sr1": {"Vzz_1e21_V_per_m2": -4.45, "asymmetry": 0.65, "isotope": "87Sr", "quadrupole_coupling_size_MHz": 32.8, "highest_NQR_line_MHz": 5.28}, "Sr2": {"Vzz_1e21_V_per_m2": -4.22, "asymmetry": 0.99, "isotope": "87Sr", "quadrupole_coupling_size_MHz": 31.2, "highest_NQR_line_MHz": 4.75}, "Sr3": {"Vzz_1e21_V_per_m2": -4.89, "asymmetry": 0.41, "isotope": "87Sr", "quadrupole_coupling_size_MHz": 36.1, "highest_NQR_line_MHz": 5.93}, "La1": {"Vzz_1e21_V_per_m2": 16.3, "asymmetry": 0.36, "Vzz_axis": "at 41° to its shortest bond (to O)", "isotope": "139La", "quadrupole_coupling_size_MHz": 81.1, "highest_NQR_line_MHz": 17.1}, "La2": {"Vzz_1e21_V_per_m2": 18.7, "asymmetry": 0.33, "Vzz_axis": "at 45° to its shortest bond (to O)", "isotope": "139La", "quadrupole_coupling_size_MHz": 93.4, "highest_NQR_line_MHz": 19.8}, "La3": {"Vzz_1e21_V_per_m2": -12.9, "asymmetry": 0.38, "Vzz_axis": "at 21° to its shortest bond (to O)", "isotope": "139La", "quadrupole_coupling_size_MHz": 64.3, "highest_NQR_line_MHz": 13.6}, "La4": {"Vzz_1e21_V_per_m2": -15.0, "asymmetry": 0.36, "Vzz_axis": "at 52° to its shortest bond (to O)", "isotope": "139La", "quadrupole_coupling_size_MHz": 74.5, "highest_NQR_line_MHz": 15.8}, "O1": {"Vzz_1e21_V_per_m2": 1.75, "asymmetry": 0.62, "isotope": "17O", "quadrupole_coupling_size_MHz": 1.08, "highest_NQR_line_MHz": 0.304}, "O2": {"Vzz_1e21_V_per_m2": -1.29, "asymmetry": 0.75, "isotope": "17O", "quadrupole_coupling_size_MHz": 0.796, "highest_NQR_line_MHz": 0.22}, "O3": {"Vzz_1e21_V_per_m2": -1.63, "asymmetry": 0.25, "isotope": "17O", "quadrupole_coupling_size_MHz": 1.01, "highest_NQR_line_MHz": 0.299}, "O4": {"Vzz_1e21_V_per_m2": -1.26, "asymmetry": 0.95, "isotope": "17O", "quadrupole_coupling_size_MHz": 0.782, "highest_NQR_line_MHz": 0.209}, "O5": {"Vzz_1e21_V_per_m2": 1.2, "asymmetry": 0.97, "isotope": "17O", "quadrupole_coupling_size_MHz": 0.746, "highest_NQR_line_MHz": 0.198}, "O6": {"Vzz_1e21_V_per_m2": 1.25, "asymmetry": 0.7, "isotope": "17O", "quadrupole_coupling_size_MHz": 0.774, "highest_NQR_line_MHz": 0.215}, "O7": {"Vzz_1e21_V_per_m2": 1.0, "asymmetry": 0.23, "isotope": "17O", "quadrupole_coupling_size_MHz": 0.621, "highest_NQR_line_MHz": 0.184}, "O8": {"Vzz_1e21_V_per_m2": -1.73, "asymmetry": 0.39, "isotope": "17O", "quadrupole_coupling_size_MHz": 1.07, "highest_NQR_line_MHz": 0.313}, "O9": {"Vzz_1e21_V_per_m2": -1.31, "asymmetry": 0.66, "isotope": "17O", "quadrupole_coupling_size_MHz": 0.809, "highest_NQR_line_MHz": 0.227}}}, "ground_state": {"method": "r²SCAN", "program": "dft", "energy_above_hull_meV_per_atom": 38, "magnetic_order": "none"}, "notes_on_the_results": {"notes": ["Where the asymmetry is near 1, Vzz's sign and axis say little."]}, "run_times": {"this_property": ["r²SCAN single point with electric field gradients (32 atoms, 80 k-points): 30 s on 16 vCPUs (AMD EPYC)."]}}